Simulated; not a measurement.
{"formula": "Zr", "space_group": "P6_3/mmc", "property": "dilute substitutional solute", "of": {"solute": "Ge"}, "method": {"name": "r²SCAN supercell, relaxed in a fixed cell and corrected for its strain", "program": "dft", "known_error": "In pure non-magnetic metals, plain r²SCAN missed 22 measured heats of solution by 0.13 eV on average and up to 0.5, 32 changes of volume by 0.6 Å³ and up to 3.8, with transition metals' the worst, and 18 bindings with a vacancy by 0.07 eV and up to 0.2, and all three heats at saturation were 0.3 to 0.7 eV too high."}, "notes": ["One atom of Ge took the place of one of Zr in a supercell of 48 atoms that repeats every 10.3 Å, and the atoms were relaxed in the fixed cell."], "structure": {"cell": {"a": 3.246, "c": 5.153}, "sites": [["Zr", "2c", "1/3", "2/3", 0.25]], "relaxed_in": "r²SCAN", "starting_structure": "a measured one from the Crystallography Open Database"}, "values": {"replaces": "Zr", "heat_of_solution_from_its_element_eV": -1.09, "heat_of_solution_at_saturation_eV": 1.33, "change_of_volume_Å3_per_solute_atom": -12.4, "strongest_binding_with_a_neighbouring_vacancy_eV": 0.21}, "ground_state": {"method": "r²SCAN", "program": "dft", "energy_above_hull_meV_per_atom": 12, "magnetic_order": "none"}, "notes_on_the_results": {"notes": ["Its heat of solution is −1.09 eV, counted from Ge (space group Fd-3m), so dissolving it gives off heat. At saturation the heat is 1.33 eV, with a chemical potential, counted from the element at 0 K, of −2.42 eV for Ge, in equilibrium with elemental Zr and solid Zr₂Ge (structure by analogy). That heat depends on how stable solid Zr₂Ge really is, for which only a predicted structure was used. The higher the heat at saturation, the less dissolves.", "Relaxing moves the nearest atoms: 12 Zr by 0.08 Å inwards on average. The Ge stays on the site, and as nearest neighbours has 12 Zr at 3.10 to 3.16 Å. By the cell's stress and the host's bulk modulus, each atom of Ge would shrink the crystal by 12.4 Å³, or 53% of a mean atom's volume. For the fixed cell's strain, 0.03 eV has been taken off its energy there. This state has no moments, and no run started with one on the solute.", "Its binding energy with a vacancy of Zr at 3.19 Å is 0.21 eV, so they attract. There the Ge moves 0.06 Å away from the empty site. With other neighbours it is 0.10 eV for Zr at 3.25 Å. Each is counted from the solute and the vacancy in cells of their own, with every cell corrected for its strain. In the cell that gives the binding of 0.21 eV, one Zr lies 5.6 Å away, about as far as the supercell reaches, yet its bond to one Zr, which is 4.5 Å from the defect, goes from 3.25 to 3.13 Å. So the distortion may be that of the defect and its copies together, and a lone one's may differ.", "No site between the atoms was calculated. The cell without a vacancy was relaxed again after the Ge had been pushed 0.3 Å off its place, so that no symmetry could hold it. That gained no more than 0.02 eV. The cells with a vacancy kept their starting symmetry. A lower form may still have been missed. Zero-point motion and the entropy of vibrations are left out.", "The remaining notes are on the crystal's structure and ground state.", "r²SCAN puts another form of this element lower, and its energy above the hull is measured from that."]}, "run_times": {"this_property": ["Choice of a supercell: 3 s on 16 vCPUs (AMD EPYC).", "r²SCAN single point, 3 runs (2 atoms, 3,600 k-points): 5 to 8 s each on 4 vCPUs (AMD EPYC), summing to 20 s.", "r²SCAN single point, 8 runs: from 64 s (48 atoms, 3×3×3 k-mesh, spin-polarised) to 4.7 min (47 atoms, 3×3×3 k-mesh, spin-polarised) on 16 vCPUs, summing to 22 min.", "r²SCAN relaxation in a fixed cell, 9 runs (3×3×3 k-mesh): from 42 s (48 atoms, 4 steps) to 6.2 min (48 atoms, 5 steps) on 16 vCPUs, summing to 15 min.", "Together these used 9.8 vCPU-hours.", "Its runs, timed or not, include those on the perfect crystal, but not any shared ones behind its elements' energies and its competing phases."]}}